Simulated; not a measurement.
{"formula": "Sc2NiPt3Si4", "space_group": "P-4m2", "property": "plasma frequency and Fermi velocity", "method": {"name": "r²SCAN", "program": "The DFT code and BoltzTraP2 26.3.1", "known_error": "In our tests on 28 metals, its plasma frequencies missed the measured ones by 13% in the median and were mostly too high, most of all in the magnets Fe and FeSn, at 1.7 and 2.6 times the measured."}, "notes": ["BoltzTraP2 interpolated the bands from 2916 irreducible k-points. The sums over the Fermi surface are at 300 K, without spin–orbit coupling. The plasma frequency is Drude's, unscreened. All electrons are taken to have one mean free path λ, which isn't calculated. Correlations that make electrons heavier are left out.", "These are the figures of the magnetic order that is given, and can change much with that order.", "The remaining notes are on the crystal's structure and ground state.", "r²SCAN can give a metal moments that are too large, or that the real one lacks, and can choose the wrong order."], "caution": "The crystal's structure or ground state is in some doubt; see the notes after the results.", "values": {"plasma_frequency_eV": 3.6, "rms_fermi_velocity_1e5_m_per_s": 4.06, "resistivity_times_mean_free_path_1e-16_ohm_m2": 18.0, "lowest_plasma_frequency_eV": 3.29, "highest_plasma_frequency_eV": 4.15, "resistivity_times_mean_free_path_along_best_axis_1e-16_ohm_m2": 14.4, "resistivity_times_mean_free_path_along_worst_axis_1e-16_ohm_m2": 20.6}, "structure": {"cell": {"a": 3.855, "c": 10.507}, "sites": [["Sc", "2g", 0, 0.5, 0.2288], ["Ni", "1a", 0, 0, 0], ["Pt", "1b", 0.5, 0.5, 0], ["Pt", "2g", 0, 0.5, 0.6398], ["Si", "1c", 0.5, 0.5, 0.5], ["Si", "1d", 0, 0, 0.5], ["Si", "2g", 0, 0.5, 0.8641]], "relaxed_in": "r²SCAN", "starting_structure": "a calculated one from the Alexandria database"}, "ground_state": {"method": "r²SCAN", "program": "dft", "energy_above_hull_meV_per_atom": 31, "magnetic_order": "antiferromagnetic", "kind_of_order_is_decided_in_this_method": false}, "notes_on_the_results": {"notes": ["The plasma frequency is 3.29 eV in the ab plane and 4.15 along c, with a root mean square of 3.60. On their own k-mesh, these sums have 0.47 states per eV and atom at the Fermi level.", "The resistivity times λ is 20.6 × 10⁻¹⁶ Ω m² in the ab plane and 14.4 along c, with a harmonic mean of 18.0.", "The remaining notes are on the crystal's structure and ground state.", "The magnetic order is undecided, since the lowest states are too close to rank with confidence."]}, "run_times": {"this_property": ["r²SCAN single point with band energies, 19 runs (20 atoms, 392 k-points, spin-polarised): from 62 s (bands at 32 k-points) to 4.1 min (bands at 320 k-points) on 16 vCPUs (AMD EPYC), summing to 46 min.", "BoltzTraP2, band interpolation and Boltzmann transport, 6 runs (20 atoms, 20 bands): from 3 s (32 irreducible k-points) to 80 s (2,916 irreducible k-points) on 4 vCPUs (AMD EPYC), summing to 1.9 min.", "Together these used 12 vCPU-hours."]}}